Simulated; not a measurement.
{"formula": "CaGe2P2", "space_group": "P4_2mc", "property": "spin–orbit splittings at the band edges", "method": {"name": "r²SCAN with spin–orbit coupling", "program": "dft", "known_error": "In our tests on 11 semiconductors with no atom heavier than tellurium, r²SCAN's split-off energies were typically 5% under the measured ones (in Carrier and Wei, arXiv:cond-mat/0403409), while its gaps are usually too narrow, and its spin splittings have had only one test against measurement (Sakano et al., arXiv:1205.3005)."}, "notes": ["The bands, and so the gap, were made self-consistent with spin–orbit coupling, with no atom moved.", "Coordinates of k are in the reciprocal axes of the conventional cell."], "caution": "The crystal's structure or ground state is in some doubt; see the notes after the results.", "structure": {"cell": {"a": 7.413, "c": 8.139}, "sites": [["Ca", "2a", 0, 0, 0], ["Ca", "2c", 0, 0.5, 0.0409], ["Ge", "4e", 0.165, 0.5, 0.6284], ["Ge", "4e", 0.3284, 0.5, 0.3721], ["P", "8f", 0.2263, 0.2361, 0.7673]], "relaxed_in": "r²SCAN", "starting_structure": "a guess, made by putting other elements into another crystal's structure, and relaxing or resizing it with learned potentials"}, "values": {"r²SCAN_gap_without_the_coupling_eV": 0.46, "r²SCAN_gap_with_the_coupling_eV": 0.46, "valence_top_at": "Γ", "conduction_bottom_at": "near k = (0.5, 0, 0.42)", "valence_spin_splitting_meV": 0, "valence_spin_splitting_coefficient_α_eV_Å": "under 0.05", "conduction_spin_splitting_meV": 0}, "ground_state": {"method": "r²SCAN", "program": "dft", "energy_above_hull_meV_per_atom": 94, "magnetic_order": "none"}, "notes_on_the_results": {"notes": ["Without the coupling, neither edge is a threefold level that lies clear of the other bands, so no split-off energy is given.", "Spins at the valence edge: the band's two branches lie within 1 meV of each other. Near Γ they have no splitting that is linear in k, or one with a coefficient under 0.05 eV Å. The fit gives about 0.006, which is too small to be resolved here.", "Spins at the conduction edge: the band's two branches lie within 1 meV of each other. The edge lies 0.064 Å⁻¹ from R, where time reversal makes them meet, and 6.3 meV lower than the band there. That is more than the splitting, so the edge has been moved by something else, and no linear coefficient describes it.", "The remaining notes are on the crystal's structure and ground state.", "In r²SCAN, a gap as narrow as this crystal's is often half the real one, or less."]}, "run_times": {"this_property": ["r²SCAN+SOC single point with band energies (20 atoms, 36 k-points, with a search for the band edges over many further k-points): 2.1 min on 16 vCPUs (AMD EPYC)."]}}